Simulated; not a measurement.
{"formula": "Ba2CaIr3O12", "space_group": "C2/m", "property": "magnetic ground state among collinear orders", "method": {"name": "r²SCAN", "program": "The DFT code, and the DFT code for spin–orbit coupling, in r²SCAN's locally collinear form", "known_error": "On oxides and halides that come out as metals without a U in our tests, it told rightly whether a magnet has a net moment or is an antiferromagnet in 25 of 44, and gave moments to 32 of 38 that have no magnetic order. Its competing phases and elements may have used any of our builds. Put on one zero, their energies agreed within 0.13 meV per atom in nine of ten, but about one magnetic run in fifty ended in another state."}, "notes": ["The moments are spins alone, and a site's is that within a sphere whose radius is about 0.4 of its atom's shortest bond. That holds only a third to three quarters of a 4d or 5d ion's spin.", "A label such as Ir1 counts that element's sites, in the structure's order.", "The values with spin–orbit coupling rest on a further run, with no atom moved and the spins started along c. All the others leave it out.", "The polarisation is averaged over about 0.1 eV.", "Without a U, r²SCAN can turn an insulating oxide or halide with moments into a metal.", "The magnetic orders were compared without spin–orbit coupling, which is strong on Ir, and can change which is lowest.", "r²SCAN can give a metal moments that are too large, or that the real one lacks, and can choose the wrong order."], "caution": "Some of these results are doubtful; see the notes after them.", "values": {"magnetic_order": "ferromagnetic", "kind_of_order_is_decided_in_this_method": false, "net_moment_μB_per_formula_unit": 5.02, "magnetisation_T": 0.23, "site_moments_μB": {"Ir1": 0.51, "Ir2": 0.57, "O3": -0.05, "O2": 0.17, "O4": 0.33, "O1": 0.33}, "spin_polarisation_at_fermi_level_percent": 87, "with_spin_orbit": {"sizes_of_spin_moments_μB": {"Ir": 0.52, "O": {"from": 0.03, "to": 0.31}}, "net_spin_moment_μB_per_formula_unit": 4.63}, "without_it_on_the_same_k_points": {"sizes_of_spin_moments_μB": {"Ir": {"from": 0.51, "to": 0.58}, "O": {"from": 0.05, "to": 0.33}}, "net_spin_moment_μB_per_formula_unit": 5.0}, "list_of_orders_from_another_structure_or_filling": [{"order": "parallel spins (0.3 μB on Ir)", "energy_meV_per_magnetic_atom": 0}, {"order": "spins opposed in none of the Ir–Ir pairs at 3.62 Å, all at 5.86 Å and none at 6.27 Å (0.3 μB on Ir)", "energy_meV_per_magnetic_atom": 3.8}, {"order": "spins opposed in 1/3 of the Ir–Ir pairs at 3.62 Å, 1/6 at 5.86 Å and 2/3 at 6.27 Å (0.3 μB on Ir)", "energy_meV_per_magnetic_atom": 12.7}, {"order": "spins opposed in 1/3 of the Ir–Ir pairs at 3.62 Å, 1/3 at 5.86 Å and 2/3 at 6.27 Å (0.3 μB on Ir)", "energy_meV_per_magnetic_atom": 15.2}]}, "structure": {"cell": {"a": 11.936, "b": 7.135, "c": 7.17, "beta": 124.66}, "sites": [["Ba", "4i", 0.4015, 0, 0.643], ["Ca", "2a", 0, 0, 0], ["Ir", "2c", 0, 0, 0.5], ["Ir", "4e", 0.25, 0.25, 0], ["O", "4i", 0.1107, 0, 0.3923], ["O", "4i", 0.2276, 0, 0.0808], ["O", "8j", 0.1004, 0.2233, 0.6873], ["O", "8j", 0.1276, 0.3125, 0.0692]], "relaxed_in": "r²SCAN", "starting_structure": "a calculated one from the Alexandria database"}, "ground_state": {"method": "r²SCAN", "program": "The DFT code, and the DFT code for spin–orbit coupling, in r²SCAN's locally collinear form", "energy_above_hull_meV_per_atom": 61}, "notes_on_the_results": {"notes": ["By their coarse meshes of k-points, the list's energies can be several meV off.", "The runs in the list of orders had another structure, spin state or filling of the orbitals than the ground state, so their energies don't measure the coupling of its spins.", "The crystal's relaxation began in space group R-3m with 18 atoms in the primitive cell, and didn't keep that symmetry.", "The magnetic order is undecided, since an order that lay near or below parallel spins in rougher runs has no final run on this structure. The values are for the lowest that has one.", "This is the lowest state found from eight collinear starts. The list's distances and energies, per Ir, are from rougher runs with fewer k-points, on the structure to which parallel spins first relaxed. With the two compared states relaxed and with the full k-points, the best other state (spins opposed in 1/3 of the pairs at 3.62 Å, 1/6 at 5.86 Å and 2/3 at 6.27 Å) lies 13.7 meV per Ir higher. The list leaves out further states, from +30 up.", "Parallel spins gain 60 meV per Ir by a distortion that changes the crystal's symmetry, to which an opposed order led.", "Another order, which lay 3.8 meV per Ir above parallel spins in the rougher runs, has no final run on this state's structure. So their lead may be smaller.", "Spin–orbit coupling takes the ground state's density of states at the Fermi level from 0.21 to 0.28 per eV per atom.", "The spins' common axis was held where it started, and another may be lower in energy.", "With spin–orbit coupling, Ir's spin density can point many ways within each atom, and r²SCAN has no unique form for that. The run with it takes the locally collinear form, which follows the spin's direction at each point. The gap and Ir's spin can depend strongly on that choice, and on the code. The projected form, which is the DFT code's default and takes only the spin along one axis, tends to give narrower gaps, and the multicollinear form wider ones. None is known to be the most accurate.", "The integral of the spin density's size, whatever its direction, is 5.19 μB per formula unit with the coupling and 5.64 without it."]}}